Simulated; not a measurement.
{"formula": "CuAu5Bi", "space_group": "P4/mmm", "property": "Bader charges", "method": {"name": "r²SCAN, with Bader's analysis of the density", "program": "our DFT code", "known_error": "In our tests on over 100 crystals, our DFT code's and VASP's mean charges of an element differed by 0.01 e in the median, and by about 0.3 e at most, in perchlorates, where our DFT code's match a calculation with all the electrons."}, "notes": ["Sites are numbered by element in the order of the structure's list, and are given only where an element's atoms differ by 0.05 e or more.", "A Bader charge is not an oxidation state: in a salt it's usually smaller, and in an alloy it also counts how the atoms share the space.", "Our own script averages the atoms' charges, and gives any maximum of the density on a bond between two like atoms of a non-metal or metalloid to those atoms.", "Electrons between the atoms, as in an electride, count as an atom's unless the density has a maximum there.", "The values leave out spin–orbit coupling."], "structure": {"cell": {"a": 3.978, "c": 8.659}, "sites": [["Cu", "1a", 0, 0, 0], ["Au", "1c", 0.5, 0.5, 0], ["Au", "4i", 0, 0.5, 0.2349], ["Bi", "1d", 0.5, 0.5, 0.5]], "relaxed_in": "r²SCAN", "starting_structure": "a calculated one from the Alexandria database"}, "values": {"mean_charges_e": {"Cu": 0.44, "Au": -0.21, "Bi": 0.63}, "charges_of_unlike_sites_e": {"Au1": -0.14, "Au2": -0.23}, "mean_basin_volumes_Å3": {"Cu": 11.4, "Au": 19.8, "Bi": 26.5}}, "ground_state": {"method": "r²SCAN", "program": "our DFT code", "energy_above_hull_meV_per_atom": 70, "magnetic_order": "none"}, "run_times": {"this_property": ["Our DFT code, r²SCAN single point with Bader charges (7 atoms, 648 k-points): 19 s on 4 vCPUs (AMD EPYC)."]}}